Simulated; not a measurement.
{"formula": "TlVO2(SO4)·3H2O", "space_group": "P2_1", "property": "Seebeck coefficient against doping and temperature", "of": {"carriers": "electrons"}, "method": {"name": "Boltzmann equation at a constant relaxation time, on r²SCAN's bands with spin–orbit coupling", "program": "The DFT code and BoltzTraP2 26.3.1", "known_error": "In our only tests with gaps over 1 eV in r²SCAN, on three oxides and TiCoSb, whose gaps reach 2.2 eV, it fell short of all 14 measured coefficients, typically by a third. Our checks add no k-points between the lines that a note describes, so a value can occasionally be off by several times what they show, above all where many bands cross near an edge, as in a supercell."}, "notes": ["Each mass is that of one parabolic band with as many electrons and the same conductivity or Seebeck coefficient.", "While one sign of carrier conducts, the coefficient depends on how the relaxation time changes with energy, and not on its length. The second set of values has scattering in proportion to the density of states, which in doped crystals missed measurements by more, nearly always falling short, and sometimes had the wrong sign.", "The highest power factor is sought among the dopings of 10¹⁷ to 10²¹ per cm³ that give the coefficient the carriers' own sign, and leave the Fermi level within 0.5 eV of the gap.", "Doping only moves the Fermi level in the static crystal's bands, which is crude at 10²¹ per cm³. Phonon drag and polarons are left out, and whether the crystal can be so doped or so heated isn't calculated.", "The remaining notes are on the crystal's structure and ground state.", "In our tests on thirteen oxides of pentavalent V, the gap in r²SCAN was from 13% narrower than the measured one to 30% wider, and more often wider."], "caution": "Some of these results are doubtful; see the notes after them.", "structure": {"cell": {"a": 6.212, "b": 9.797, "c": 6.703, "beta": 107.99}, "sites": [["Tl", "2a", 0.1794, -0.0034, 0.1784], ["V", "2a", 0.123, 0.3418, 0.3765], ["H", "2a", 0.0266, 0.1083, 0.6489], ["H", "2a", 0.1906, 0.613, 0.2675], ["H", "2a", 0.2794, 0.5499, 0.6921], ["H", "2a", 0.3252, 0.4161, 0.8177], ["H", "2a", 0.3897, 0.6881, 0.076], ["H", "2a", 0.4694, 0.1968, 0.6903], ["S", "2a", 0.4141, 0.847, 0.7346], ["O", "2a", 0.0449, 0.2895, 0.137], ["O", "2a", 0.0681, 0.5538, 0.2881], ["O", "2a", 0.1821, 0.2006, 0.5164], ["O", "2a", 0.1787, 0.8725, 0.5882], ["O", "2a", 0.2258, 0.4559, 0.6887], ["O", "2a", 0.3777, 0.7097, 0.2134], ["O", "2a", 0.4402, 0.3886, 0.3977], ["O", "2a", 0.4419, 0.7019, 0.7885], ["O", "2a", 0.4609, 0.9341, 0.9186]], "relaxed_in": "r²SCAN", "starting_structure": "a calculated one from the Materials Project"}, "values": {"net_doping_per_cm3": [1e+18, 1e+19, 1e+20, 1e+21], "seebeck_coefficient_microvolt_per_K": {"300 K": [-747, -549, -351, -156], "600 K": [-788, -590, -391, -188], "900 K": [-798, -600, -401, -196]}, "seebeck_coefficient_with_scattering_by_density_of_states_microvolt_per_K": {"300 K": [-727, -529, -333, -157], "600 K": [-793, -595, -396, -198], "900 K": [-804, -606, -407, -203]}, "seebeck_coefficient_by_axis_microvolt_per_K": {"best conducting": {"300 K": [-755, -556, -359, -163], "600 K": [-793, -595, -396, -193], "900 K": [-801, -603, -404, -199]}, "second": {"300 K": [-686, -488, -289, -86], "600 K": [-758, -560, -361, -158], "900 K": [-778, -579, -380, -178]}, "third": {"300 K": [-718, -520, -321, -120], "600 K": [-723, -524, -325, -118], "900 K": [-742, -544, -344, -138]}}, "conductivity_over_relaxation_time_1e18_per_ohm_m_s": {"300 K": [0.0052, 0.052, 0.52, 5.0], "600 K": [0.0045, 0.044, 0.44, 4.2], "900 K": [0.0038, 0.038, 0.37, 3.5]}, "conductivity_over_relaxation_time_by_axis_1e18_per_ohm_m_s": {"best conducting": {"300 K": [0.013, 0.13, 1.3, 13], "600 K": [0.012, 0.12, 1.2, 12], "900 K": [0.01, 0.1, 1.0, 9.9]}, "second": {"300 K": [0.0012, 0.012, 0.12, 0.85], "600 K": [0.00064, 0.0064, 0.063, 0.55], "900 K": [0.00048, 0.0048, 0.047, 0.42]}, "third": {"300 K": [0.00096, 0.0096, 0.095, 0.81], "600 K": [0.00064, 0.0063, 0.062, 0.48], "900 K": [0.0004, 0.004, 0.039, 0.32]}}, "fermi_level_above_the_conduction_band_bottom_eV": {"300 K": [-0.17, -0.1, -0.04, 0.03], "600 K": [-0.38, -0.26, -0.14, 0.0], "900 K": [-0.6, -0.42, -0.24, -0.05]}, "conductivity_mass_in_electron_masses": {"300 K": [5.4, 5.4, 5.5, 5.7], "600 K": [6.3, 6.3, 6.4, 6.6], "900 K": [7.5, 7.5, 7.5, 8.0]}, "seebeck_mass_in_electron_masses": {"300 K": [7.1, 7.1, 7.1, 6.5], "600 K": [4.9, 4.9, 4.8, 4.3], "900 K": [3.5, 3.5, 3.5, 3.1]}, "highest_power_factor_over_relaxation_time_1e10_W_per_m_K2_s": {"300 K": 12, "600 K": 15, "900 K": 14}, "doping_at_that_power_factor_per_cm3": {"300 K": 8e+20, "600 K": 1e+21, "900 K": 1e+21}, "seebeck_coefficient_at_that_power_factor_microvolt_per_K": {"300 K": -175, "600 K": -192, "900 K": -200}, "gap_of_these_bands_eV": 2.97}, "ground_state": {"method": "r²SCAN", "program": "dft", "energy_above_hull_meV_per_atom": 1, "magnetic_order": "none"}, "notes_on_the_results": {"notes": ["The electrons are so heavy that they may hop rather than move in bands, which the calculation assumes.", "The bands have a gap of 2.97 eV, against a gap of 2.97 eV without spin–orbit coupling.", "Within 0.3 eV of their bottom, the conduction bands have minima at the zone-boundary point k = (0.5, 0, 0) (one valley) and at the zone-boundary point k = (0.5, 0.5, 0) (one valley, 0.02 eV higher). Here k is in the reciprocal axes of the conventional cell. Valleys with a barrier of under 15 meV between them count as one. Where two bands cross, the interpolation can make the crossing look like a valley.", "The sums count the calculated bands' states within 1.2 eV of the band edges, with BoltzTraP2's limit on the Fermi function's argument (fd._FD_XMAX) set to 60. For the second set, our script finds the mean squared velocity at each energy in bins of 0.005 meV, on up to eight randomly shifted k-meshes.", "BoltzTraP2 interpolated the bands from 639 k-points that symmetry leaves distinct, and misses further points near the edges by about 1 meV. The crystal's lattice planes lie up to 9.8 Å apart, so each k-point near a band edge was put on a line of 16 across the zone, at right angles to those planes. As a check, the sums were repeated with lines of half as many, and with a Fourier series that is smoother from one line to the next, each time with other random shifts. That changes the given tables of Seebeck coefficients and conductivities by 5% or less, with a coefficient's size taken as at least 86 μV/K and at most 500.", "The values without an axis are for grains of all orientations side by side. In so low a symmetry the axes are the conductivity's principal ones, which are found anew at each doping and temperature. It can conduct under 5% as well along the second and along the third as it does at best, so the coefficient there is of little use."]}, "run_times": {"this_property": ["r²SCAN+SOC single point with band energies, 2 runs (36 atoms, 24 k-points): 85 s (bands at 39 k-points) and 3.5 min (bands at 126 k-points) on 16 vCPUs (Intel Xeon).", "r²SCAN+SOC single point with band energies, 3 runs (36 atoms, 24 k-points): from 2.0 min (bands at 174 k-points) to 10 min (bands at 173 k-points) on 16 vCPUs (Intel Xeon), summing to 15 min.", "BoltzTraP2, band interpolation and Boltzmann transport, 3 runs (36 atoms, 36 bands): from 41 s (355 irreducible k-points) to 63 s (639 irreducible k-points) on 4 vCPUs (Intel Xeon), summing to 2.5 min.", "BoltzTraP2, band interpolation and search for valleys (36 atoms, 36 bands, 125 irreducible k-points): 2 s on 4 vCPUs (AMD EPYC).", "Together these used 5.4 vCPU-hours."]}}